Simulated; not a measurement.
{"formula": "Mg3ZnSe4", "space_group": "P-43m", "property": "second-order optical susceptibility", "method": {"name": "r²SCAN perturbation theory to third order, for the electrons at low frequency with the ions held, on the structure from r²SCAN+rVV10", "program": "The DFT code, with our own scripts for the figures over directions", "known_error": "In our tests on 17 crystals with gaps over 1.5 eV in r²SCAN, a main entry was typically 15% from the one measured with infrared light and at worst 3 times it, in NaNO₂, and small entries were far rougher."}, "notes": ["The response has local fields but no excitons, and keeps r²SCAN's own gap, which is about 2.8 eV on its k-mesh, though a mesh can miss the band edges.", "d is half of χ⁽²⁾, in Voigt's notation with x, y and z along a, b and c. Symmetry, and Kleinman's at low frequency, gives the entries that aren't listed, and all change sign in the inverted crystal.", "A powder's d is Kurtz and Perry's root mean square over orientations, which ignores phase matching. The largest d is a size, without its sign.", "A direction in square brackets is a lattice vector's.", "The remaining notes are on the crystal's structure and ground state.", "The gap in r²SCAN+rVV10 is typically 20 to 30% too narrow, by our tests."], "values": {"powder_d_pm_per_V": 4.66, "largest_d_with_pump_and_harmonic_polarised_alike_pm_per_V": 6.37, "light_polarised_for_that_d": "along [111]", "d_pm_per_V": {"d14": 5.52}, "refractive_index": 2.169, "miller_ratio_pm_per_V": 0.092}, "structure": {"cell": {"a": 5.857}, "sites": [["Mg", "3c", 0, 0.5, 0.5], ["Zn", "1a", 0, 0, 0], ["Se", "4e", 0.2434, 0.2434, 0.2434]], "relaxed_in": "r²SCAN+rVV10", "starting_structure": "a calculated one from the Alexandria database"}, "ground_state": {"method": "r²SCAN+rVV10", "program": "dft", "energy_above_hull_meV_per_atom": 31, "magnetic_order": "none"}, "notes_on_the_results": {"notes": ["Miller's ratio is the powder's d over the cube of the mean linear susceptibility. The run bounds its own numerical error at 0.01 pm/V in an entry of d."]}, "run_times": {"this_property": ["r²SCAN DFPT Raman tensors and χ⁽²⁾ with their ground state (8 atoms, 4×4×4 k-mesh, 5×5×5 k-mesh for the density and further k-points of its own for the field's response): 49 s on 16 vCPUs (AMD EPYC)."]}}